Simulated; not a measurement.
{"formula": "BiMn2O2(PO4)", "space_group": "Pnma", "property": "Raman spectrum", "method": {"name": "harmonic modes at Γ, from force constants by displacements in r²SCAN+U, and Raman tensors by perturbation theory in PBEsol, with Placzek's formula for a powder's areas at 532 nm and 300 K, off resonance", "program": "The DFT code, with our own scripts for the modes, their symmetries and their areas", "known_error": "In our tests on 11 magnets with a gap, ten of them with a U, half of 62 measured Raman lines were met within 1.2%, and nine in ten within 3.8%."}, "notes": ["Strongest means of largest area. Widths aren't calculated, and a narrow line may stand taller.", "At third order the DFT code takes a magnet only in a GGA without a U, whose gap is usually far too narrow, and the response may then be several times too large. So the lines' areas, the permittivity and any longitudinal frequency are unsettled, and nothing that rests on them counts as a value.", "Only a few kinds of bond are examined in naming a mode's motion, so it may also stretch others.", "Scattering by magnons is left out.", "The vibrations are calculated without spin–orbit coupling, which can shift them with such heavy atoms.", "The remaining notes are on the crystal's structure and ground state.", "In our tests on oxides, the gap in r²SCAN with a U missed measured ones by 0.5 eV on average, and was about as often too wide as too narrow.", "With spin–orbit coupling a gap in r²SCAN+U is usually too narrow, so it needn't be nearer the real one than the gap without.", "r²SCAN+U can choose the wrong magnetic order, or give one to a crystal that really has none."], "caution": "Some of these results are doubtful; see the notes after them.", "values": {"lines_allowed_by_symmetry": 60, "strongest_line_cm-1": null, "strongest_line_percent_of_area": null, "strongest_line_efficiency_1e-9_per_cm_per_sr": null, "total_efficiency_1e-9_per_cm_per_sr": null, "lines": [{"frequency_cm-1": 67, "symmetry": "B3g", "area_percent_of_strongest": null, "kinetic_energy_and_motion": "O 47%, Mn 29%"}, {"frequency_cm-1": 73, "symmetry": "Ag", "area_percent_of_strongest": null, "kinetic_energy_and_motion": "Mn 38%, Bi 37%, O 16%"}, {"frequency_cm-1": 73, "symmetry": "B1g", "area_percent_of_strongest": null, "kinetic_energy_and_motion": "O 52%, Mn 30%"}, {"frequency_cm-1": 74, "symmetry": "B2g", "area_percent_of_strongest": null, "kinetic_energy_and_motion": "Bi 74%, Mn 20%"}, {"frequency_cm-1": 83, "symmetry": "B3g", "area_percent_of_strongest": null, "kinetic_energy_and_motion": "O 53%, Mn 40%"}, {"frequency_cm-1": 86, "symmetry": "Ag", "area_percent_of_strongest": null, "kinetic_energy_and_motion": "Bi 48%, O 31%"}, {"frequency_cm-1": 106, "symmetry": "B1g", "area_percent_of_strongest": null, "kinetic_energy_and_motion": "Mn 70%, O 28%"}, {"frequency_cm-1": 111, "symmetry": "B3g", "area_percent_of_strongest": null, "kinetic_energy_and_motion": "O 63%, Mn 31%"}, {"frequency_cm-1": 112, "symmetry": "B2g", "area_percent_of_strongest": null, "kinetic_energy_and_motion": "O 65%, Bi 17%"}, {"frequency_cm-1": 118, "symmetry": "Ag", "area_percent_of_strongest": null, "kinetic_energy_and_motion": "O 49%, Mn 40%"}, {"frequency_cm-1": 120, "symmetry": "B2g", "area_percent_of_strongest": null, "kinetic_energy_and_motion": "Mn 51%, O 24%"}, {"frequency_cm-1": 130, "symmetry": "B1g", "area_percent_of_strongest": null, "kinetic_energy_and_motion": "Bi 50%, O 48%"}, {"frequency_cm-1": 133, "symmetry": "Ag", "area_percent_of_strongest": null, "kinetic_energy_and_motion": "Bi 79%"}, {"frequency_cm-1": 136, "symmetry": "B2g", "area_percent_of_strongest": null, "kinetic_energy_and_motion": "Mn 54%, O 19%, Bi 16%"}, {"frequency_cm-1": 142, "symmetry": "B3g", "area_percent_of_strongest": null, "kinetic_energy_and_motion": "Bi 74%, O 23%"}, {"frequency_cm-1": 146, "symmetry": "Ag", "area_percent_of_strongest": null, "kinetic_energy_and_motion": "Mn 62%, O 20%"}, {"frequency_cm-1": 151, "symmetry": "B2g", "area_percent_of_strongest": null, "kinetic_energy_and_motion": "Bi 67%, O 18%"}, {"frequency_cm-1": 157, "symmetry": "Ag", "area_percent_of_strongest": null, "kinetic_energy_and_motion": "Mn 57%, O 31%"}, {"frequency_cm-1": 160, "symmetry": "B1g", "area_percent_of_strongest": null, "kinetic_energy_and_motion": "O 85%; turns PO₄ groups"}, {"frequency_cm-1": 167, "symmetry": "B1g", "area_percent_of_strongest": null, "kinetic_energy_and_motion": "O 60%, Bi 18%"}, {"frequency_cm-1": 172, "symmetry": "B2g", "area_percent_of_strongest": null, "kinetic_energy_and_motion": "Mn 80%"}, {"frequency_cm-1": 207, "symmetry": "B3g", "area_percent_of_strongest": null, "kinetic_energy_and_motion": "O 89%; turns PO₄ groups"}, {"frequency_cm-1": 236, "symmetry": "B1g", "area_percent_of_strongest": null, "kinetic_energy_and_motion": "Mn 68%, O 22%"}, {"frequency_cm-1": 238, "symmetry": "B3g", "area_percent_of_strongest": null, "kinetic_energy_and_motion": "Mn 67%, O 22%"}, {"frequency_cm-1": 239, "symmetry": "Ag", "area_percent_of_strongest": null, "kinetic_energy_and_motion": "Mn 47%, O 36%"}, {"frequency_cm-1": 259, "symmetry": "B2g", "area_percent_of_strongest": null, "kinetic_energy_and_motion": "Mn 44%, O 36%, P 20%"}, {"frequency_cm-1": 264, "symmetry": "Ag", "area_percent_of_strongest": null, "kinetic_energy_and_motion": "Mn 80%"}, {"frequency_cm-1": 273, "symmetry": "B2g", "area_percent_of_strongest": null, "kinetic_energy_and_motion": "Mn 73%, O 16%"}, {"frequency_cm-1": 293, "symmetry": "Ag", "area_percent_of_strongest": null, "kinetic_energy_and_motion": "O 56%, Mn 31%; stretches Mn–O"}, {"frequency_cm-1": 308, "symmetry": "B2g", "area_percent_of_strongest": null, "kinetic_energy_and_motion": "O 53%, Mn 33%; stretches Mn–O"}, {"frequency_cm-1": 319, "symmetry": "B3g", "area_percent_of_strongest": null, "kinetic_energy_and_motion": "O 82%, Mn 17%; stretches Mn–O"}, {"frequency_cm-1": 322, "symmetry": "B1g", "area_percent_of_strongest": null, "kinetic_energy_and_motion": "O 84%, Mn 16%; stretches Mn–O"}, {"frequency_cm-1": 364, "symmetry": "B2g", "area_percent_of_strongest": null, "kinetic_energy_and_motion": "O 92%; stretches Bi–O"}, {"frequency_cm-1": 365, "symmetry": "Ag", "area_percent_of_strongest": null, "kinetic_energy_and_motion": "O 90%; stretches Bi–O and Mn–O"}, {"frequency_cm-1": 380, "symmetry": "B3g", "area_percent_of_strongest": null, "kinetic_energy_and_motion": "O 100%; stretches Bi–O"}, {"frequency_cm-1": 387, "symmetry": "B1g", "area_percent_of_strongest": null, "kinetic_energy_and_motion": "O 99%; stretches Bi–O"}, {"frequency_cm-1": 401, "symmetry": "Ag", "area_percent_of_strongest": null, "kinetic_energy_and_motion": "O 95%; bends PO₄ groups"}, {"frequency_cm-1": 409, "symmetry": "B2g", "area_percent_of_strongest": null, "kinetic_energy_and_motion": "O 93%; bends PO₄ groups"}, {"frequency_cm-1": 433, "symmetry": "B1g", "area_percent_of_strongest": null, "kinetic_energy_and_motion": "O 98%; bends PO₄ groups"}, {"frequency_cm-1": 448, "symmetry": "B3g", "area_percent_of_strongest": null, "kinetic_energy_and_motion": "O 99%; bends PO₄ groups"}, {"frequency_cm-1": 452, "symmetry": "B3g", "area_percent_of_strongest": null, "kinetic_energy_and_motion": "O 99%; stretches Bi–O and Mn–O"}, {"frequency_cm-1": 454, "symmetry": "B1g", "area_percent_of_strongest": null, "kinetic_energy_and_motion": "O 99%; stretches Bi–O and Mn–O"}, {"frequency_cm-1": 512, "symmetry": "Ag", "area_percent_of_strongest": null, "kinetic_energy_and_motion": "O 91%; stretches Bi–O and Mn–O"}, {"frequency_cm-1": 530, "symmetry": "B2g", "area_percent_of_strongest": null, "kinetic_energy_and_motion": "O 94%; stretches Bi–O and Mn–O"}, {"frequency_cm-1": 533, "symmetry": "B3g", "area_percent_of_strongest": null, "kinetic_energy_and_motion": "O 67%, P 31%; bends PO₄ groups"}, {"frequency_cm-1": 539, "symmetry": "B1g", "area_percent_of_strongest": null, "kinetic_energy_and_motion": "O 69%, P 29%; bends PO₄ groups"}, {"frequency_cm-1": 540, "symmetry": "Ag", "area_percent_of_strongest": null, "kinetic_energy_and_motion": "O 97%; stretches Mn–O"}, {"frequency_cm-1": 540, "symmetry": "B2g", "area_percent_of_strongest": null, "kinetic_energy_and_motion": "O 95%; stretches Mn–O and Bi–O"}, {"frequency_cm-1": 558, "symmetry": "Ag", "area_percent_of_strongest": null, "kinetic_energy_and_motion": "O 77%, P 19%; bends PO₄ groups"}, {"frequency_cm-1": 559, "symmetry": "B2g", "area_percent_of_strongest": null, "kinetic_energy_and_motion": "O 81%, P 19%; bends PO₄ groups"}, {"frequency_cm-1": 599, "symmetry": "Ag", "area_percent_of_strongest": null, "kinetic_energy_and_motion": "O 74%, P 26%; bends PO₄ groups"}, {"frequency_cm-1": 608, "symmetry": "B2g", "area_percent_of_strongest": null, "kinetic_energy_and_motion": "O 78%, P 19%; bends PO₄ groups"}, {"frequency_cm-1": 961, "symmetry": "B2g", "area_percent_of_strongest": null, "kinetic_energy_and_motion": "O 98%; stretches P–O symmetrically"}, {"frequency_cm-1": 962, "symmetry": "Ag", "area_percent_of_strongest": null, "kinetic_energy_and_motion": "O 97%; stretches P–O symmetrically"}, {"frequency_cm-1": 976, "symmetry": "B1g", "area_percent_of_strongest": null, "kinetic_energy_and_motion": "O 56%, P 44%; stretches P–O antisymmetrically"}, {"frequency_cm-1": 977, "symmetry": "B3g", "area_percent_of_strongest": null, "kinetic_energy_and_motion": "O 56%, P 44%; stretches P–O antisymmetrically"}, {"frequency_cm-1": 1010, "symmetry": "Ag", "area_percent_of_strongest": null, "kinetic_energy_and_motion": "O 60%, P 40%; stretches P–O antisymmetrically"}, {"frequency_cm-1": 1054, "symmetry": "B2g", "area_percent_of_strongest": null, "kinetic_energy_and_motion": "O 59%, P 41%; stretches P–O antisymmetrically"}, {"frequency_cm-1": 1062, "symmetry": "Ag", "area_percent_of_strongest": null, "kinetic_energy_and_motion": "O 62%, P 38%; stretches P–O antisymmetrically"}, {"frequency_cm-1": 1119, "symmetry": "B2g", "area_percent_of_strongest": null, "kinetic_energy_and_motion": "O 61%, P 39%; stretches P–O antisymmetrically"}], "optical_modes_by_where_symmetry_allows_them": {"Raman": "18Ag + 12B1g + 18B2g + 12B3g", "infrared": "17B1u + 11B2u + 17B3u", "neither Raman nor infrared": "12Au"}, "mean_electronic_permittivity_in_PBEsol": null}, "structure": {"cell": {"a": 12.091, "b": 5.389, "c": 8.109}, "sites": [["Bi", "4c", 0.0947, 0.25, 0.0123], ["Mn", "4c", 0.3982, 0.25, 0.1902], ["Mn", "4c", 0.4017, 0.25, 0.7931], ["P", "4c", 0.1974, 0.25, 0.4685], ["O", "4c", 0.2394, 0.25, 0.2891], ["O", "4c", 0.294, 0.25, 0.5902], ["O", "8d", 0.0057, 0.5027, 0.8341], ["O", "8d", 0.1263, 0.013, 0.492]], "relaxed_in": "r²SCAN+U (U = 1.7 eV on Mn)", "starting_structure": "a calculated one from the Materials Project"}, "ground_state": {"method": "r²SCAN+U", "program": "dft", "energy_above_hull_meV_per_atom": 0, "magnetic_order": "antiferromagnetic"}, "notes_on_the_results": {"notes": ["By the unsettled areas, the line of largest area, at 512 cm⁻¹ and of symmetry Ag, has an efficiency of 950 × 10⁻⁹ per cm and steradian, and 42% of the area of all the lines. Together, they have 2258 × 10⁻⁹ per cm and steradian.", "In the vibration at 512 cm⁻¹, with the largest move of an atom taken as 0.1 Å, the first-order changes of length include −0.02 to +0.06 Å for Mn–O (2.08 to 2.17 Å long, and changing most at 2.12) and −0.07 to −0.05 Å for Bi–O (2.19 to 2.26 Å long, and changing most at 2.19).", "For the three strongest lines by the unsettled areas, the sites with at least 15% of the kinetic energy are: O3 (80%) in the Ag line at 512 cm⁻¹; O4 (66%) and O1 (18%) in the Ag line at 962 cm⁻¹; Bi (79%) in the Ag line at 133 cm⁻¹. An element's sites are numbered in the structure's order.", "With a least direct gap of only 1.23 eV in PBEsol, the Raman strengths are rough, and in our test a gap of 1.2 eV gave ZnO the wrong strongest line. They grow fast as a gap narrows, so any error in the gap shows in them, and a laser of 2.33 eV that is near the real gap, or above it, gives other strengths, by resonance.", "A separate calculation of its harmonic spectrum, by frozen waves, found no imaginary mode at its own wavevectors.", "The remaining notes are on the crystal's structure and ground state.", "The ground state's band edges weren't searched for again with spin–orbit coupling, so its gap with that may be too wide."]}, "run_times": {"this_property": ["r²SCAN+U finite-difference Γ-point phonons with their ground state (40 atoms, 36 k-points, spin-polarised): 89 min on 16 vCPUs (AMD EPYC).", "PBEsol single point, 2 runs (40 atoms, spin-polarised): 18 s (24 k-points) and 34 s (105 k-points) on 16 vCPUs.", "PBEsol DFPT Raman tensors and χ⁽²⁾ with their ground state (40 atoms, 30 k-points, 96-point k-mesh for the field's response in a reduced basis, spin-polarised): 80 min on 32 vCPUs (Intel Xeon).", "PBEsol single point with band energies, 2 runs (40 atoms, 105 k-points, spin-polarised): 30 s (bands at 21 k-points) and 56 s (bands at 73 k-points) on 16 vCPUs (AMD EPYC).", "Together these used 67 vCPU-hours."]}}